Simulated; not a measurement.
{"formula": "V6FeCo", "space_group": "I4/mmm", "property": "plasma frequency and Fermi velocity", "method": {"name": "r²SCAN", "program": "The DFT code and BoltzTraP2 26.3.1", "known_error": "In our tests on 28 metals, its plasma frequencies missed the measured ones by 13% in the median and were mostly too high, most of all in the magnets Fe and FeSn, at 1.7 and 2.6 times the measured."}, "notes": ["BoltzTraP2 interpolated the bands from 654 irreducible k-points. The sums over the Fermi surface are at 300 K, without spin–orbit coupling. The plasma frequency is Drude's, unscreened. All electrons are taken to have one mean free path λ, which isn't calculated. Correlations that make electrons heavier are left out.", "These are the figures of the magnetic order that is given, and can change much with that order.", "The remaining notes are on the crystal's structure and ground state.", "r²SCAN puts the magnetic metals Cr, Fe and Co too low in energy beside many of their compounds, so one that has been made can seem unstable, most of all where that element is among its competing phases.", "r²SCAN can give a metal moments that are too large, or that the real one lacks, and can choose the wrong order."], "caution": "The crystal's structure or ground state is in some doubt; see the notes after the results.", "values": {"plasma_frequency_eV": 3.44, "rms_fermi_velocity_1e5_m_per_s": 3.16, "resistivity_times_mean_free_path_1e-16_ohm_m2": 14.6, "lowest_plasma_frequency_eV": 2.92, "highest_plasma_frequency_eV": 3.68, "resistivity_times_mean_free_path_along_best_axis_1e-16_ohm_m2": 12.7, "resistivity_times_mean_free_path_along_worst_axis_1e-16_ohm_m2": 20.8}, "structure": {"cell": {"a": 4.154, "c": 11.68}, "sites": [["V", "4e", 0, 0, 0.249], ["V", "8g", 0, 0.5, 0.1236], ["Fe", "2a", 0, 0, 0], ["Co", "2b", 0, 0, 0.5]], "relaxed_in": "r²SCAN", "starting_structure": "a calculated one from the Alexandria database"}, "ground_state": {"method": "r²SCAN", "program": "dft", "energy_above_hull_meV_per_atom": 33, "magnetic_order": "antiferromagnetic", "kind_of_order_is_decided_in_this_method": false}, "notes_on_the_results": {"notes": ["The plasma frequency is 3.68 eV in the ab plane and 2.92 along c, with a root mean square of 3.44. On their own k-mesh, these sums have 0.57 states per eV and atom at the Fermi level.", "The resistivity times λ is 12.7 × 10⁻¹⁶ Ω m² in the ab plane and 20.8 along c, with a harmonic mean of 14.6.", "The remaining notes are on the crystal's structure and ground state.", "Another structure of this formula, one built by analogy with a form of V₆FeNi, in space group Pm-3, lies 29 meV per atom below the crystal.", "The magnetic order is undecided, since the lowest states are too close to rank with confidence."]}, "run_times": {"this_property": ["r²SCAN single point with band energies, 8 runs (16 atoms, 432 k-points, spin-polarised): from 23 s (bands at 50 k-points) to 1.8 min (bands at 320 k-points) on 16 vCPUs, summing to 9.4 min.", "BoltzTraP2, band interpolation and Boltzmann transport, 4 runs (16 atoms): from 6 s (30 bands, 105 irreducible k-points) to 13 s (30 bands, 654 irreducible k-points) on 4 vCPUs (AMD EPYC), summing to 35 s.", "Together these used 2.6 vCPU-hours."]}}